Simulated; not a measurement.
{"formula": "La3CuAg2", "space_group": "P4/mmm", "property": "plasma frequency and Fermi velocity", "method": {"name": "r²SCAN", "program": "The DFT code and BoltzTraP2 26.3.1", "known_error": "In our tests on 28 metals, its plasma frequencies missed the measured ones by 13% in the median and were mostly too high, most of all in the magnets Fe and FeSn, at 1.7 and 2.6 times the measured."}, "notes": ["BoltzTraP2 interpolated the bands from 140 irreducible k-points. The sums over the Fermi surface are at 300 K, without spin–orbit coupling. The plasma frequency is Drude's, unscreened. All electrons are taken to have one mean free path λ, which isn't calculated. Correlations that make electrons heavier are left out."], "values": {"plasma_frequency_eV": 4.58, "rms_fermi_velocity_1e5_m_per_s": 5.39, "resistivity_times_mean_free_path_1e-16_ohm_m2": 13.2, "lowest_plasma_frequency_eV": 3.85, "highest_plasma_frequency_eV": 4.91, "resistivity_times_mean_free_path_along_best_axis_1e-16_ohm_m2": 11.7, "resistivity_times_mean_free_path_along_worst_axis_1e-16_ohm_m2": 18.0}, "structure": {"cell": {"a": 3.748, "c": 11.341}, "sites": [["La", "1a", 0, 0, 0], ["La", "2g", 0, 0, 0.3464], ["Cu", "1d", 0.5, 0.5, 0.5], ["Ag", "2h", 0.5, 0.5, 0.1722]], "relaxed_in": "r²SCAN", "starting_structure": "a calculated one from the Alexandria database"}, "ground_state": {"method": "r²SCAN", "program": "dft", "energy_above_hull_meV_per_atom": 24, "magnetic_order": "none"}, "notes_on_the_results": {"notes": ["The plasma frequency is 4.91 eV in the ab plane and 3.85 along c, with a root mean square of 4.58. On their own k-mesh, these sums have 0.73 states per eV and atom at the Fermi level.", "The resistivity times λ is 11.7 × 10⁻¹⁶ Ω m² in the ab plane and 18.0 along c, with a harmonic mean of 13.2."]}, "run_times": {"this_property": ["r²SCAN single point with band energies, 2 runs (6 atoms, 288 k-points): 17 s (bands at 60 k-points) and 20 s (bands at 140 k-points) on 4 vCPUs (AMD EPYC).", "r²SCAN single point with band energies (6 atoms, 288 k-points, bands at 320 k-points): 13 s on 16 vCPUs (AMD EPYC).", "BoltzTraP2, band interpolation and Boltzmann transport, 2 runs (6 atoms, 7 bands): 5 s (60 irreducible k-points) and 6 s (140 irreducible k-points) on 4 vCPUs (AMD EPYC).", "Together these used 6.7 vCPU-minutes."]}}